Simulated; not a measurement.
{"formula": "Ni8AlGe2", "space_group": "C2/m", "property": "orbital make-up of the electronic states", "method": {"name": "r²SCAN, with Löwdin's projections of the states", "program": "our DFT code", "known_error": "In our tests on 61 crystals, our DFT code and VASP agreed within 0.05 eV on a centre and 1 point on a share nine times in ten, but another choice of orbitals often changes a share by 10 to 60% of itself, and typically moves a centre by 0.1 eV, or by 0.3 for an early metal's d and 0.7 for a metal's p."}, "notes": ["Our DFT code projects the states on free atoms' orbitals, made orthogonal by Löwdin's method, and our own script averages over energy, so counts and shares are approximate.", "A shell's centre is the mean energy of the middle 80% of its filled states, over all its element's atoms, and its marks are the means around their 10% and 90% points. Its count includes its share of the bonds, so a formally empty shell has one too.", "Energies are from the Fermi level, and states are counted down to −12 eV, or −17 for Al 3p, Ge 4s and Ge 4p. A shell may have gaps between its marks, so its centre is a mean and needn't be a level. Weight in a distant band can pull a mark far out, and the centre too.", "Densities of states are of both spins, and are converged to about 5%, except beside narrow peaks and in dips. Those at the Fermi level are averaged over about 0.1 eV, so beside a steep edge they take in its tail.", "The rest of the states lies in shells that aren't named, such as most elements' outer s, or in no orbital, as between the atoms. Most metals' empty p shells aren't projected on, so their neighbours' counts and shares take in part of that weight."], "structure": {"cell": {"a": 12.778, "b": 3.618, "c": 5.692, "beta": 109.43}, "sites": [["Ni", "4i", 0.0914, 0, 0.4628], ["Ni", "4i", 0.1757, 0, 0.9213], ["Ni", "4i", 0.3504, 0, 0.7847], ["Ni", "4i", 0.4631, 0, 0.2684], ["Al", "2a", 0, 0, 0], ["Ge", "4i", 0.289, 0, 0.333]], "relaxed_in": "r²SCAN", "starting_structure": "a calculated one from the Alexandria database"}, "values": {"filled_shells": {"Ni 3d": {"electrons_per_atom": 8.9, "centre_eV": -1.95, "lower_mark_eV": -3.8, "upper_mark_eV": -0.6}, "Al 3p": {"electrons_per_atom": 2.5, "centre_eV": -4.08, "lower_mark_eV": -7.0, "upper_mark_eV": -1.6}, "Ge 4s": {"electrons_per_atom": 1.5, "centre_eV": -9.91, "lower_mark_eV": -12.1, "upper_mark_eV": -4.5}, "Ge 4p": {"electrons_per_atom": 3.1, "centre_eV": -4.76, "lower_mark_eV": -7.6, "upper_mark_eV": -1.8}}, "states_at_the_fermi_level_per_eV_per_atom": 0.74, "mean_states_per_eV_per_atom_in_ranges_from_the_fermi_level": {"−1.5 to 0 eV": 1.84, "−0.3 to 0 eV": 0.99, "0 to 0.3 eV": 0.66, "0 to 1.5 eV": 0.4}, "shares_at_the_fermi_level_percent": {"Ni 3d": 79, "Ge 4p": 7, "Al 3p": 3, "Ge 4s": 2, "the rest": 8}, "states_at_the_fermi_level_per_eV_per_atom_of_its_element": {"Ni 3d": 0.81, "Al 3p": 0.23, "Ge 4s": 0.091, "Ge 4p": 0.3}}, "ground_state": {"method": "r²SCAN", "program": "our DFT code", "energy_above_hull_meV_per_atom": 76, "magnetic_order": "none"}, "notes_on_the_results": {"notes": ["Within 1.5 eV of the Fermi level the density of states, per eV and atom and averaged over about 0.1 eV, is highest (2.66) at −1.20 eV. Within 1.5 eV of the Fermi level it is lowest (0.27) at +1.15 eV.", "The remaining notes are on the crystal's structure and ground state.", "Another structure of this formula, one from Alexandria in space group Immm, lies 28 meV per atom below the crystal."]}, "run_times": {"this_property": ["Our DFT code, r²SCAN single point with density of states (11 atoms, 700 k-points, 4,332-point k-mesh for the density of states): 3.5 min on 16 vCPUs (Intel Xeon)."]}}